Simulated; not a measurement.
{"title": "A matched pair for the selective deposition of Ru: Ru(EtCp)₂, with SiMe₂Cl₂ as the inhibitor, on Ru(0001) and on SiOCH", "precursor": "Ru(EtCp)₂ [bis(ethylcyclopentadienyl)ruthenium]", "inhibitor": "SiMe₂Cl₂ [dichlorodimethylsilane]", "series": ["Selective deposition: Ru(EtCp)₂ [bis(ethylcyclopentadienyl)ruthenium], after each inhibitor, on two surfaces. The first is bare Ru(0001), and the second is methylated amorphous SiO₂ (a model of SiOCH), with 2.8 Si–CH₃ and 1.4 OH per nm²"], "method": "Plane-wave PAW DFT, on periodic slabs. Learned potentials quenched any glass and proposed the poses and paths, and r²SCAN+rVV10 refined the lowest, so it gives the structures, bond lengths and charges. The other functionals' energies are single points on those structures, with hybrids only where the slab has a gap. A lower pose or path may exist, and only a few sorts of first reaction were searched. On a layer those were up to three sorts at what is left of the surface, and one attack on the inhibitor.", "known_errors": "Such calculations failed our test of whether they predict a measured selectivity. A kinetic rule, which we fixed beforehand, turned their energies into a call of growth on one surface, on the other, or with no selectivity. It was right for 22 of 50 published cases (44%), where always saying “no selectivity” is right for 25. Of the 25 selective cases it got 6 and had 3 backwards, and it called 9 of the other 25 selective. Where all the functionals agreed it was right for 19 of 38. On 24 further cases it got 11, as does that same guess. This tests the slabs, the energies and that rule together, and says nothing of any one energy's accuracy. The simpler comparisons of rates that are given here weren't tested themselves, and neither they nor the methods' agreement should be read as a forecast of whether or where a film grows. Each surface is one small, ideal patch, which is taken to stay as it is. A rate is that of the most reactive site that was found, however scarce, so a face with few such sites can seem as reactive as one with many. Steps, grain boundaries, dirt, later reactions, the precursor's decomposition in the gas and the growth of nuclei are left out, so a ratio of first steps' rates isn't a film's selectivity. This method's transition states missed our check against measurements: r²SCAN+rVV10 put 18 of 19, mostly of small molecules on silicon and metals, lower against the gas than experiments do, and was off by 0.38 eV on average (76% of their mean size, or 3.7 decades in a rate at 250 °C), and rev-vdW-DF2 by 0.30 eV (59%). A second check judged r²SCAN+rVV10's mean errors by pass marks that we fixed beforehand. Its measurements are mostly of small molecules, and its desorptions mostly of weakly bound ones, near 200 K. The 55 free-energy barriers to desorption from metals were 22% off, mostly too high, which passes, but is no better than guessing one value for all (rev-vdW-DF2 was 30% off, mostly too low, and misses). Without Au and Ag r²SCAN+rVV10's error is 32%, which would miss. The 31 on bare oxides and graphite were 18% off, which passes (rev-vdW-DF2 was 29% off, and misses). The 20 prefactors of desorption were 1.5 decades off, mostly too high, which only just passes, but is no better than guessing one value for all. The 16 free-energy barriers to a first reaction on metals were 26% off, mostly too low, which misses (rev-vdW-DF2 was 26% off, mostly too low, and misses). The 14 free-energy barriers to a layer's decomposition on metals were 51% off, mostly too high, which misses, and is no better than guessing one value for all (rev-vdW-DF2 was 50% off, and misses). The worst was four times too high, in a perfect layer that left its fragments no free site, and 3 more layers gave no value. The 10 chances that a precursor reacts at a collision were 4.2 decades off, too high in 8, which misses, and is no better than guessing one value for all (rev-vdW-DF2 was 4.0 decades off, too high in 8, and misses). About half of those references are our estimates from the dose that saturates a face, whereas the calculation is for its best site. The 12 chances that H₂ or CH₄ reacts at a collision with a metal were 1.6 decades off, too high in 12, which passes (rev-vdW-DF2 was 1.0 decades off, too high in 10, and passes). The 43 full layers' densities were 27% off, which misses. On metals the outcome was right for 42 of 43 molecules that react on heating, and 18 of 27 that leave whole, which misses. Another 5 of its slowest cases hadn't ended. No rate was checked for a precursor of Mo, Ru or Hf, on a native oxide, or for any precursor on a layer. The SiOCH slab may not be in its lowest form. ", "definitions": "Energies are electronic ones, in eV, with no zero-point term. A binding energy, a top and a reaction energy count from the surface and the molecule apart, and are negative where they lie lower. A reaction's top is its highest saddle, or what stands in for one, and its products may lie higher still. Its barrier is that top above the whole molecule's bound state, as it's given. No barrier was searched between that state and the gas or a path's start, so the desorption barrier is taken as the binding's size. A reaction's values are those of the site where its path was followed, and its product may lie lower at another. A table of the fastest reaction's rates takes each method's own fastest at each temperature. But on a layer each reaction's way in from the gas was followed too, and gives the top where it's the harder step. A layer's loss counts from the intact layer, with any co-reactant apart. It's that of one of the better-held molecules, so a weaker one may go sooner, and the last ones later. A method that has no value for it is given r²SCAN+rVV10's in the fates. Those and the uptakes are a freshly dosed layer's, before any co-reactant. A star marks what is bound to the surface, and ·H a molecule or ligand that has taken up a hydrogen.", "rates": {"about": "Rates are by transition-state theory, from each named method's energies on r²SCAN+rVV10's structures, with a value for each temperature. The spread is the range of the methods' logarithms. rev-vdW-DF2 and optB88-vdW are close kin, so their agreement shows little. Gases are ideal, with their translation, rigid rotation, symmetry number and spin. Calculated vibrations are r²SCAN+rVV10's harmonic ones, of the whole molecule and of the surface's light atoms that it engages. A small imaginary one counts as real, and any under 50 cm⁻¹ is raised to that. Estimated vibrations come from a rule of ours, which turns a gas's rigid motions into soft vibrations and is fitted to calculated ones, so their prefactors are only typical ones. On 919 calculated states, most of them outside that fit, it misses the free energy's thermal part by 12% on average (about 13-fold in a rate at 280 °C), and by far more with bulky ligands, so it's shifted to match a like calculated state where there is one. For a bulky precursor that is bonded or reacting on an insulator's layer, that shift instead comes from fits of ours to how tightly its structure is held, made on about 4,000 calculated states. With each face left out in turn, they miss those states' thermal part by 5% on average (about threefold in a rate at 250 °C). They're less sure in the most crowded states, and at a top that is no saddle. On a conductor's layer the same fits are used, and are less sure, since they were made on insulators. They're corrected there by half of their mean miss on the clean face, for that precursor or else for others. Every site is taken to cover 0.2 nm², to match the calculated one, to ignore its neighbours and to trap each molecule that strikes it while it's empty. Desorption follows from that by detailed balance. “At once” marks a constant over kT/h, about 10¹³ s⁻¹, where this theory fails and no spread is given. A reaction's rate is how fast an unreacted site is converted for good, if that were its only reaction. A product can fall back until its by-product leaves, or until a further step uses it up, which is assumed to take a second. Only the time that a site spends unreacted is counted, so a rate can exceed that step's. An H atom that splits off an arriving molecule on a metal is assumed not to return. The rate includes the wait for a molecule, so it can't exceed the collisions, and methods that all reach that limit may still differ on the barrier. Tunnelling, other conformers and a weakly bound molecule's free gliding are left out, so the spread isn't the whole error. These are single steps on an ideal face, and not rates of growth.", "celsius": [150, 250, 350], "pressures_Pa": {"precursor": 10, "inhibitor": 100}}, "surfaces": {"Ru(0001)": {"is": "bare Ru(0001)", "work_function_eV": {"r²SCAN+rVV10": 5.15}}, "SiOCH": {"is": "methylated amorphous SiO₂ (a model of SiOCH), with 2.8 Si–CH₃ and 1.4 OH per nm²", "note": "This is one patch of 1.5 nm² of one glass, whose sites differ from each other and from other patches'. It has strained small rings, and hollows about 5 Å deep. Its methyls are all on top, where a real low-k film also has them inside, and often pores.", "slab's_band_edges_from_the_vacuum_eV": {"r²SCAN+rVV10": {"highest_filled": -7.73, "lowest_empty": -1.43}, "HSE06-D3(BJ)": {"highest_filled": -8.57, "lowest_empty": -1.24}}}}, "precursor_on_the_clean_surfaces": {"Ru(0001)": {"cell": "1.01 nm², 64 atoms before the gas, 3×3 k-points and 510 eV", "doubts": ["Some of these results are doubtful; see the notes after them."], "whole_molecule": {"held_by": "3 bonds between its Ru and the face's Ru and 5 bonds between its C and the face's Ru", "shortest_distances_Å": {"its Ru to the face's Ru": 2.56, "its C to the face's Ru": 2.14}, "its_most_stretched_bond": "Ru–C, by 114%", "bader_charge_of_the_bound_molecule_e": -0.38, "binding_energy_eV": {"r²SCAN+rVV10": -3.15, "rev-vdW-DF2": -2.7, "optB88-vdW": -2.62, "spread": "0.53 eV (17%)"}, "vibrations": "calculated", "desorption": {"log10_prefactor_per_second_at_250_C": 18.1, "log10_rate_constant_per_second": {"r²SCAN+rVV10": [-20.3, -13.0, -8.0], "rev-vdW-DF2": [-15.0, -8.6, -4.3], "optB88-vdW": [-14.0, -7.9, -3.7], "spread": [6.3, 5.1, 4.3]}}}, "fastest_reaction_by_r²SCAN+rVV10_at_250_C": {"equation": "Ru(EtCp)₂ → C₁₄H₁₇Ru* + H*, by C–H scission", "doubts": ["Its top is the highest structure on the lowest way through all that DFT's search calculated, and may be no true saddle.", "Some of these results are doubtful; see the notes after them."], "sort": "scission of one of its C–H bonds", "lengths_at_its_top_Å": {"C–H, parting": 1.44}, "bader_charge_of_the_gas's_atoms_at_its_end_e": -0.59, "barrier_eV": {"r²SCAN+rVV10": 0.21, "rev-vdW-DF2": 0.18, "optB88-vdW": 0.22, "spread": "0.04 eV (19%)"}, "vibrations": "calculated", "log10_prefactor_per_second_at_250_C": 13.0, "notes_on_the_results": {"doubts": ["An approximate top stands in for its transition state, so its rate is rough.", "On its path the molecule comes near its periodic image, so the values include that contact."]}}, "log10_rate_of_the_fastest_reaction_per_site_per_second": {"r²SCAN+rVV10": [4.2, 4.1, 4.1], "rev-vdW-DF2": [4.2, 4.1, 4.1], "optB88-vdW": [4.2, 4.1, 4.1], "spread": [0.0, 0.0, 0.0]}, "other_reactions": [{"equation": "Ru(EtCp)₂ → Ru(EtCp)* + EtCp*", "no_result": "DFT followed it, but its top, its product or its rate was unsound, so its values are left out. As calculated it wasn't clearly faster than those that are given, though it might be."}], "notes_on_the_results": {"doubts": ["The bound molecule comes within 2.3 Å of its periodic image, so its energy includes that contact.", "The bound molecule has a bond far longer than in the gas (Ru–C, by 114%), so it's only loosely called whole. Its binding, and the barriers that count from it, are those of a molecule that has already opened or partly come apart."]}}, "SiOCH": {"cell": "1.45 nm², 109 atoms before the gas, 1×1 k-points and 540 eV", "whole_molecule": {"held_by": "no bond or hydrogen bond, going by distances", "shortest_distances_Å": {"its C to the face's H": 2.1}, "bader_charge_of_the_bound_molecule_e": 0.03, "binding_energy_eV": {"r²SCAN+rVV10": -0.84, "rev-vdW-DF2": -0.77, "optB88-vdW": -1.1, "HSE06-D3(BJ)": -0.97, "ωB97M-V": -0.9, "spread": "0.33 eV (39%)"}, "vibrations": "calculated", "desorption": {"log10_prefactor_per_second_at_250_C": 17.3, "log10_rate_constant_per_second": {"r²SCAN+rVV10": [8.6, 10.3, 11.4], "rev-vdW-DF2": [9.3, 10.9, 11.9], "optB88-vdW": [5.5, 7.8, 9.3], "HSE06-D3(BJ)": [7.0, 9.0, 10.3], "ωB97M-V": [7.8, 9.6, 10.8], "spread": [3.8, 3.1, 2.6]}}}, "fastest_reaction_by_r²SCAN+rVV10_at_250_C": {"equation": "O–H* + Ru(EtCp)₂ → O–Ru(EtCp)* + EtCpH", "doubts": ["Some of these results are doubtful; see the notes after them."], "sort": "exchange of its EtCp with the face's O–H", "lengths_at_its_top_Å": {"O–H, parting": 1.24, "H–C, forming": 1.35, "Ru–O, forming": 2.17}, "barrier_eV": {"r²SCAN+rVV10": 2.02, "rev-vdW-DF2": 1.98, "optB88-vdW": 1.91, "HSE06-D3(BJ)": 2.21, "ωB97M-V": 2.35, "spread": "0.44 eV (22%)"}, "reaction_energy_with_the_by_product_in_the_gas_eV": {"r²SCAN+rVV10": 1.98, "rev-vdW-DF2": 1.89, "optB88-vdW": 1.57, "HSE06-D3(BJ)": 1.96, "ωB97M-V": 2.02, "spread": "0.45 eV (23%)"}, "desorption_barrier_of_the_by_product_eV": {"r²SCAN+rVV10": 1.73, "rev-vdW-DF2": 1.62, "optB88-vdW": 1.71, "HSE06-D3(BJ)": 1.57, "ωB97M-V": 1.57, "spread": "0.16 eV (9%)"}, "vibrations": "calculated", "log10_prefactor_per_second_at_250_C": 12.2, "notes_on_the_results": {"doubts": ["A stretch of its way has no located saddle, and a higher one may lie there."]}}, "log10_rate_of_the_fastest_reaction_per_site_per_second": {"r²SCAN+rVV10": [-18.6, -14.5, -11.5], "rev-vdW-DF2": [-17.8, -13.6, -10.9], "optB88-vdW": [-13.9, -10.6, -8.3], "HSE06-D3(BJ)": [-18.7, -14.3, -11.4], "ωB97M-V": [-19.5, -15.1, -12.5], "spread": [5.6, 4.5, 4.2]}}}, "inhibitor_on_the_clean_surfaces": {"Ru(0001)": {"cell": "1.01 nm², 64 atoms before the gas, 3×3 k-points and 510 eV", "whole_molecule": {"held_by": "2 bonds between its Cl and the face's Ru", "shortest_distances_Å": {"its Cl to the face's Ru": 2.61}, "bader_charge_of_the_bound_molecule_e": 0.01, "binding_energy_eV": {"r²SCAN+rVV10": -0.9, "rev-vdW-DF2": -0.67, "optB88-vdW": -0.73, "spread": "0.23 eV (26%)"}, "vibrations": "calculated", "desorption": {"log10_prefactor_per_second_at_250_C": 16.3, "log10_rate_constant_per_second": {"r²SCAN+rVV10": [6.7, 8.5, 9.7], "rev-vdW-DF2": [9.4, 10.7, 11.6], "optB88-vdW": [8.7, 10.2, 11.2], "spread": [2.7, 2.2, 1.9]}}}, "fastest_reaction_by_r²SCAN+rVV10_at_250_C": {"equation": "SiMe₂Cl₂ → C₂H₅Cl₂Si* + H*, by C–H scission", "doubts": ["Some of these results are doubtful; see the notes after them."], "sort": "scission of one of its C–H bonds", "lengths_at_its_top_Å": {"C–H, parting": 1.4}, "bader_charge_of_the_gas's_atoms_at_its_end_e": -0.63, "barrier_eV": {"r²SCAN+rVV10": 0.44, "rev-vdW-DF2": 0.51, "optB88-vdW": 0.64, "spread": "0.20 eV (45%)"}, "vibrations": "calculated", "log10_prefactor_per_second_at_250_C": 12.0, "notes_on_the_results": {"doubts": ["By r²SCAN+rVV10 at 250 °C its H could return within a second, so its rate holds only if that H is carried off.", "Its reaction energy is that of a lower form of the product, to which no way was calculated."]}}, "log10_rate_of_the_fastest_reaction_per_site_per_second": {"r²SCAN+rVV10": [5.3, 5.2, 4.8], "rev-vdW-DF2": [3.5, 3.0, 2.6], "optB88-vdW": [2.8, 2.4, 2.2], "spread": [2.5, 2.8, 2.6]}, "other_reactions": [{"equation": "SiMe₂Cl₂ → SiC₂H₆* + Cl* + Cl*", "doubts": ["Some of these results are doubtful; see the notes after them."], "notes_on_the_results": {"doubts": ["Its reaction energy is that of a lower form of the product, to which no way was calculated."]}}, {"equation": "SiMe₂Cl₂ → SiC₂H₆* + Cl* + Cl*, in which further bonds part too", "doubts": ["Some of these results are doubtful; see the notes after them."], "notes_on_the_results": {"doubts": ["Bonds other than its own changed too, and the energies include that.", "Its reaction energy is that of a lower form of the product, to which no way was calculated."]}}]}, "SiOCH": {"cell": "1.45 nm², 109 atoms before the gas, 1×1 k-points and 540 eV", "whole_molecule": {"held_by": "1 hydrogen bond between its Cl and the face's H", "shortest_distances_Å": {"its Cl to the face's H": 2.49}, "bader_charge_of_the_bound_molecule_e": 0.02, "binding_energy_eV": {"r²SCAN+rVV10": -0.59, "rev-vdW-DF2": -0.57, "optB88-vdW": -0.77, "HSE06-D3(BJ)": -0.71, "ωB97M-V": -0.64, "spread": "0.20 eV (34%)"}, "vibrations": "calculated", "desorption": {"log10_prefactor_per_second_at_250_C": 16.4, "log10_rate_constant_per_second": {"r²SCAN+rVV10": [10.6, 11.7, 12.5], "rev-vdW-DF2": [10.9, 12.0, 12.7], "optB88-vdW": [8.5, 10.1, 11.1], "HSE06-D3(BJ)": [9.2, 10.6, 11.5], "ωB97M-V": [10.1, 11.3, 12.1], "spread": [2.4, 1.9, 1.6]}}}, "fastest_reaction_by_r²SCAN+rVV10_at_250_C": {"equation": "O–H* + SiMe₂Cl₂ → O–SiMe₂Cl* + HCl", "sort": "exchange of its Cl with the face's O–H", "lengths_at_its_top_Å": {"O–H, parting": 0.98, "Si–Cl, parting": 2.24, "H–Cl, forming": 2.16, "Si–O, forming": 2.03}, "barrier_eV": {"r²SCAN+rVV10": 1.12, "rev-vdW-DF2": 1.1, "optB88-vdW": 1.14, "HSE06-D3(BJ)": 1.16, "ωB97M-V": 1.12, "spread": "0.06 eV (5%)"}, "top_eV": {"r²SCAN+rVV10": 0.52, "rev-vdW-DF2": 0.54, "optB88-vdW": 0.37, "HSE06-D3(BJ)": 0.44, "ωB97M-V": 0.48, "spread": "0.17 eV (33%)"}, "reaction_energy_with_the_by_product_in_the_gas_eV": {"r²SCAN+rVV10": -0.42, "rev-vdW-DF2": -0.4, "optB88-vdW": -0.53, "HSE06-D3(BJ)": -0.49, "ωB97M-V": -0.48, "spread": "0.13 eV (31%)"}, "desorption_barrier_of_the_by_product_eV": {"r²SCAN+rVV10": 0.31, "rev-vdW-DF2": 0.28, "optB88-vdW": 0.38, "HSE06-D3(BJ)": 0.33, "ωB97M-V": 0.31, "spread": "0.10 eV (32%)"}, "vibrations": "calculated", "log10_prefactor_per_second_at_250_C": 11.6}, "log10_rate_of_the_fastest_reaction_per_site_per_second": {"r²SCAN+rVV10": [-6.9, -5.5, -4.6], "rev-vdW-DF2": [-7.1, -5.7, -4.7], "optB88-vdW": [-5.1, -4.0, -3.3], "HSE06-D3(BJ)": [-6.0, -4.8, -4.0], "ωB97M-V": [-6.4, -5.2, -4.3], "spread": [2.0, 1.7, 1.4]}}}, "inhibitor_layers": {"Ru(0001)": {"form": "a layer of SiC₂H₅Cl₂ from SiMe₂Cl₂, held by C–Ru and Cl–Ru bonds (SiMe₂Cl₂ → SiC₂H₅Cl₂* + ½ H₂)", "molecules_in_the_cell": 4, "molecules_per_nm2": 2.5, "height_Å": 5.2, "bonds_to_the_face": {"Si–Ru": {"for_each_molecule": 0.2, "mean_Å": 2.29}, "C–Ru": {"for_each_molecule": 2.8, "mean_Å": 2.24}, "Cl–Ru": {"for_each_molecule": 1.2, "mean_Å": 2.62}}, "share_of_the_face_hidden_from_above": 0.82, "widest_opening_from_above_Å": 1.9, "widest_opening_with_one_missing_Å": 5.7, "energy_of_adding_the_first_eV": {"r²SCAN+rVV10": -0.85, "rev-vdW-DF2": -0.61, "optB88-vdW": -0.61, "spread": "0.24 eV (28%)"}, "loss_by_heat": {"doubts": ["Only the scission of one of each molecule's Si–C bonds was searched. Its other bonds may part far sooner.", "Some of these results are doubtful; see the notes after them."], "vibrations": "estimated", "log10_rate_of_crossing_its_top_per_molecule_per_second": {"r²SCAN+rVV10": [12.9, 13.0, 13.1], "rev-vdW-DF2": [12.9, 13.0, 13.1], "optB88-vdW": [12.9, 13.0, 13.1], "spread": [0.0, 0.0, 0.0]}, "notes_on_the_results": {"doubts": ["No barrier was found on the path to its product.", "Bonds other than its own changed too, and the energies include that.", "In SiC₂H₅Cl₂* → SiCH₃Cl* + CH₂* + Cl* nothing was followed to the gas. Its products lie where the path ended, which may be far above their lowest places. So the molecule may decompose nearly as fast as it crosses that top.", "The layer stops before it's crowded, as one more molecule reacted further. Its open sites may make a loss far easier than in a denser layer.", "Of the layer's molecules, 1 broke further as it was packed. Only the others were tried, and the best held of those where the better-held half has none."]}}, "notes_on_the_results": {"doubts": ["With one more molecule, other bonds changed as DFT relaxed it, so a denser layer of further products may form."]}}, "SiOCH": {"form": "a layer of SiC₂H₆Cl from SiMe₂Cl₂, held by Si–O bonds, in place of some of the face's H (SiMe₂Cl₂ + H* → SiC₂H₆Cl* + HCl)", "doubts": ["Some of these results are doubtful; see the notes after them."], "molecules_in_the_cell": 1, "molecules_per_nm2": 0.7, "height_Å": 3.2, "bonds_to_the_face": {"Si–O": {"for_each_molecule": 1.0, "mean_Å": 1.63}}, "share_of_the_face_hidden_from_above": 0.22, "widest_opening_from_above_Å": 10.3, "face's_protons_left_in_the_cell": {"O–H": 1}, "energy_of_adding_the_first_eV": {"r²SCAN+rVV10": -0.42, "rev-vdW-DF2": -0.4, "optB88-vdW": -0.53, "HSE06-D3(BJ)": -0.5, "ωB97M-V": -0.48, "spread": "0.13 eV (31%)"}, "notes_on_the_results": {"doubts": ["By r²SCAN+rVV10 this form wouldn't be taken up in 100 s at 100 Pa and then stay for a second, between 100 and 300 °C, so the layer may not form.", "The layer that we call full hides 22% of the face, not counting the face's own groups, and has an opening 10.3 Å wide. Molecules in another form might fill that."]}}}, "precursor_on_a_full_layer": {"SiOCH": "It wasn't calculated, since this layer isn't shown to stay at any of these temperatures, by any of the methods."}, "precursor_on_a_layer_with_one_molecule_missing": {"SiOCH": "It wasn't calculated, since this layer isn't shown to stay at any of these temperatures, by any of the methods."}, "comparison": {"about": "These are calculated steps on ideal slabs, and no forecast of whether or where a film grows, even where the methods agree. A rule that we built on such steps called 22 of 50 published cases of selective deposition rightly (44%), where always saying “no selectivity” gets 25. What follows comes from the same states as the rates above. The precursor's uptake is how often an empty site gains it for at least a second. Where the bound molecule stays that long, every collision is assumed to count, less any that a calculated saddle before that state turns back. Otherwise it's the collisions times the chance of its likeliest reaction that leaves its central atom there. It has a range where a product can fall back or carry that atom off, or where the whole molecule, if it ignored its neighbours, would fill most sites but leaves within a second, as the further step that uses that state up takes a second or no time. Where r²SCAN+rVV10 has a by-product leave within that second, its calculated exit is the further step, and gives no range. By our own criterion the inhibitor stays where a lone molecule takes the layer's form within 100 s at 100 Pa, and then can't return to the gas within a second. A form that loses an H to a metal, or an acidic one to a bare metallic nitride's N or a metal's adsorbed O (whose hop to the metal is assumed), stays instead unless it's over 0.2 eV uphill in free energy, with that H adsorbed or gone as H₂ at 0.1 Pa, and always where we lack the H's energy. The layer is then taken to be complete, unless heat removes one of its molecules, or takes one over the top of a scission on a metal (other than a β hydrogen's), within a second, which may only thin it, and the precursor then has no rate. Nor has it where a form that wouldn't last crosses such a top, or loses one of two fragments other than H, sooner than it returns to the gas. Otherwise, where no form stays the surface is taken to be clean, though a few molecules may still break there, and where only another form does, whose layer wasn't calculated, the precursor has no rate. A layer is full by our own cut-off on what a further molecule gains, and a missing molecule's site is as it was before the inhibitor came. Further bonds, cross-links and reactions of a molecule's leftover ligands are left out, and only a few sorts of loss were searched. A form that has given off a by-product is assumed not to return, though on a hydroxylated oxide it might, by taking a neighbouring OH's proton.", "the_inhibitor's_fate": {"Ru(0001)": {"note": "These leave out a possible way of decomposing, which wasn't searched.", "r²SCAN+rVV10": ["thins or decomposes", "thins or decomposes", "thins or decomposes"], "rev-vdW-DF2": ["thins or decomposes", "thins or decomposes", "thins or decomposes"], "optB88-vdW": ["thins or decomposes", "thins or decomposes", "thins or decomposes"]}, "SiOCH": {"r²SCAN+rVV10": ["reacts too slowly to stay", "reacts too slowly to stay", "reacts too slowly to stay"], "rev-vdW-DF2": ["reacts too slowly to stay", "reacts too slowly to stay", "reacts too slowly to stay"], "optB88-vdW": ["reacts too slowly to stay", "reacts too slowly to stay", "reacts too slowly to stay"], "HSE06-D3(BJ)": ["reacts too slowly to stay", "reacts too slowly to stay", "reacts too slowly to stay"], "ωB97M-V": ["reacts too slowly to stay", "reacts too slowly to stay", "reacts too slowly to stay"]}}, "log10_of_the_precursor's_uptake_on_Ru(0001)_over_that_on_SiOCH": {"without the inhibitor": {"r²SCAN+rVV10": ["18.8 to 22.8", 18.6, 15.6], "rev-vdW-DF2": ["19.1 to 22.0", 17.8, 15.0], "optB88-vdW": ["14.4 to 18.1", 14.7, 12.4], "spread": [4.7, 3.9, 3.2]}}, "at_250_C": {"the inhibitor": "By r²SCAN+rVV10, on Ru(0001) the inhibitor thins or decomposes, and on SiOCH it reacts too slowly to stay. On Ru(0001) the layer's form lasts only if the H that it loses is carried off. On Ru(0001) heat breaks up a better-held molecule of the layer in very roughly 10^-13 s (SiC₂H₅Cl₂* → SiCH₃Cl* + CH₂* + Cl*, -1.3 eV), though its fragments may rejoin. What that leaves can differ from the calculated gap. On Ru(0001) 1 of the layer's 4 molecules broke further as it was packed.", "without the inhibitor": "By r²SCAN+rVV10, on Ru(0001) the precursor binds by 3.2 eV and stays, and is assumed to be taken up at every collision, which is an upper limit, as any barrier on its way in is left out. On Ru(0001) its bound state already has a bond far longer than in the gas, and so is partly reacted. On SiOCH the precursor is taken up by reacting (O–H* + Ru(EtCp)₂ → O–Ru(EtCp)* + EtCpH), at under 10^-10 s⁻¹. On SiOCH part of that reaction's way has no calculated top, so the rate may be too high. Its calculated uptake is at least tenfold faster on Ru(0001) by all 3 methods."}}, "run_times": {"about": "Measured hours of all the calculations that this pair draws on, most of which other records share. A card is a GPU.", "programs": ["dft", "dft", "PET-MAD-S 1.6.0", "simple-dftd3 1.7"], "r²SCAN+rVV10": {"core_hours": 1606.61, "card_hours": 0.3}, "rev-vdW-DF2": {"core_hours": 135.18}, "optB88-vdW": {"core_hours": 172.7}, "HSE06-D3(BJ)": {"core_hours": 7.59, "card_hours": 0.04}, "ωB97M-V": {"core_hours": 27.42, "card_hours": 0.1}, "searches, and other runs": {"core_hours": 357.43, "card_hours": 0.15}}}